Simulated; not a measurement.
{"material": "amorphous SiO₂/largely crystalline HfO₂ with an oxide layer of 75% Lu and 25% Sr", "family": "dipole layers between amorphous silica and largely crystalline hafnia", "design": {"dopant": "Lu", "codopant": "Sr", "share": 25}, "added_cations_1e14_per_cm2": {"Lu": 5.44, "Sr": 1.81}, "method": "Learned potentials made this structure. NEP89 quenched the two films, and PET-MAD relaxed them, and then, with every mass set to 25 u, melted the middle of the stack at 5000 K, held it at 3200 K for 4.5 ps, cooled it to 1400 K in 9 ps and then to 100 K, and relaxed it. r²SCAN at 500 eV (PAW, Γ point, dipole correction) then relaxed it for up to 12 steps, towards 0.12 eV/Å. Atoms tagged 0 stayed where the potentials put them, and those tagged 2 moved as one body. The undoped stacks' and crystalline oxides' values were calculated beforehand in the DFT code, with the same PAW files. A threshold shift is the vacuum step of a blank, which is the same stack with a layer of HfO₂, less this stack's.", "check_against_measurements": "This method missed its check: for six elements, differences between mean shifts were 0.32 V off, where 0.25 was allowed and predicting no change gives 0.44. That supports a large change's direction, and not its size. The other quantities are unchecked. No measured shift was compared for Lu. Measured with Sr alone, in other stacks: the most negative of five caps of unknown dose (Kirsch et al., Applied Physics Letters, 2008), whose shifts were 0.25 to 0.6 V in size (Sivasubramani et al., VLSI Symposium 2007).", "limits": "There is no silicon channel, gate metal or fixed charge, and the layer was put at the interface by hand. The potentials have no explicit long-range electrostatics. PET-MAD's energies favour large dipoles more than r²SCAN's do, so it probably exaggerates differences between layers. The slab's free faces can set its gap. The melt's height is fixed by an assumed volume for each oxide, which the added thickness mostly repeats.", "note": "This is one small glass. Its step scatters from glass to glass by 0.6 to 1.2 V, depending on the layer, so only the mean of many is a prediction. A state's shares are as the DFT code divides it among the atoms, and another division would give other shares.", "zero_of_the_shifts": "The blank only adds HfO₂ to HfO₂, which should shift nothing, yet its vacuum step lies 0.26 ± 0.05 V from that of the stack with no layer, for an unknown cause. So the zero of these shifts is unsure by about that much, and those from the blank were mostly more negative than the measured ones.", "threshold_shift_of_all_cells_V": {"mean": -0.418, "standard_error": 0.079, "cells": 126, "mean_from_the_stack_with_no_layer": -0.154}, "r2SCAN": {"vacuum_step_hafnia_less_silica_eV": -1.325, "slab_gap_eV": 4.236, "highest_filled_state_shares": {"O": 0.9, "Si": 0.02, "Hf": 0.01, "Sr": 0.0, "Lu": 0.07}, "lowest_empty_state_shares": {"O": 0.42, "Si": 0.0, "Hf": 0.58, "Sr": 0.0, "Lu": 0.0}, "threshold_shift_V": -0.452, "largest_force_left_eV_per_angstrom": 0.076, "dopants": {"Lu": {"effective_coordination_number": 5.6, "oxygen_bond_angstrom": 2.232, "share_of_its_oxygens_on_Si": 0.64, "share_of_its_oxygens_on_Hf": 0.41}, "Sr": {"effective_coordination_number": 5.54, "oxygen_bond_angstrom": 2.633, "share_of_its_oxygens_on_Si": 0.27, "share_of_its_oxygens_on_Hf": 0.91}}, "Si_O_Si_bridges": 40, "oxygens_on_one_Si": 16, "O_O_bonds": 0}, "structure_from_the_learned_potentials": {"cell_angstrom": [10.5, 10.5, 29.0], "elements": "O O Si O Si Si Si O O O O Si O O O O O O O Si O Si O Si O Si Si O O Si O Si O O O O O Si O O Si O Si Si O O Si O O O O Si Si O O O Si O Si O O O O O O O O Si O Si Si O O O O O Hf O O Hf Hf Hf O O Hf O O O O O Hf O O Hf Hf Hf Hf O O O O O Hf O Hf O O O Hf O O O O O O O Hf Hf Hf Hf Hf O Hf Hf O O O O O O Hf O O Hf O O O Hf O O Hf O O O O Sr O O O O O Lu Lu O Lu Lu O Lu Lu O Sr O O", "tags": "1010111001001001011010101001001001000011101110100000010011100111011000101121211111112112222112121211112112212112222211111121211111112111122111111111111111111111111", "positions_angstrom": [[3.494, 1.302, 9.824], [4.858, 1.587, 7.482], [4.9, 6.699, 9.369], [4.294, 5.002, 6.56], [8.697, 5.578, 12.13], [4.322, 0.572, 10.996], [10.406, 7.82, 13.487], [9.667, 4.363, 5.964], [8.791, 8.791, 8.108], [4.031, 5.62, 10.222], [9.619, 6.216, 7.628], [8.195, 3.984, 6.585], [9.899, 6.595, 12.546], [8.882, 0.385, 5.013], [7.023, 5.058, 6.229], [8.688, 5.074, 10.573], [2.601, 3.229, 5.748], [0.809, 7.277, 14.743], [9.819, 2.724, 10.248], [2.325, 1.642, 5.849], [2.899, 2.003, 14.037], [7.65, 1.052, 5.859], [5.99, 5.466, 14.77], [9.894, 7.629, 8.364], [5.737, 9.107, 12.735], [5.708, 5.776, 6.817], [1.197, 8.036, 6.088], [9.2, 0.281, 17.691], [0.794, 8.129, 7.686], [0.125, 5.529, 6.534], [7.275, 6.337, 12.546], [8.999, 10.402, 8.113], [2.305, 1.253, 7.452], [4.645, 6.293, 12.741], [0.942, 1.291, 5.106], [7.701, 0.554, 7.411], [5.988, 5.991, 8.404], [3.509, 1.893, 8.359], [5.689, 7.602, 10.424], [5.884, 4.033, 12.518], [3.433, 5.806, 11.719], [0.524, 9.231, 5.236], [6.245, 8.95, 11.145], [6.022, 5.494, 13.15], [8.685, 4.374, 13.174], [8.339, 3.732, 8.182], [2.336, 3.478, 13.586], [3.242, 3.494, 8.368], [4.696, 9.592, 6.925], [5.389, 7.23, 6.155], [7.774, 2.646, 5.806], [4.857, 0.524, 6.224], [4.173, 8.086, 6.833], [5.11, 1.71, 11.818], [3.883, 7.493, 8.326], [3.593, 0.827, 5.24], [8.497, 3.608, 9.837], [7.354, 1.848, 13.124], [6.459, 2.6, 12.013], [1.544, 5.079, 7.194], [6.196, 0.616, 5.325], [0.862, 2.961, 13.136], [2.606, 7.214, 11.721], [10.32, 7.631, 9.905], [0.556, 6.672, 5.467], [9.092, 0.389, 9.621], [10.065, 4.01, 15.526], [10.387, 0.167, 5.593], [2.803, 8.039, 5.972], [2.924, 4.26, 6.963], [9.993, 1.153, 10.714], [10.269, 0.291, 7.203], [7.382, 3.25, 19.546], [8.424, 1.185, 21.124], [6.077, 4.583, 22.163], [4.443, 1.429, 16.572], [1.803, 6.329, 23.14], [5.217, 6.144, 20.326], [5.042, 2.822, 20.596], [1.763, 6.107, 19.249], [1.141, 4.509, 16.457], [9.355, 9.781, 16.034], [2.486, 6.242, 17.057], [8.468, 8.095, 21.222], [9.488, 1.08, 22.918], [4.988, 4.273, 17.405], [0.358, 7.957, 19.469], [6.076, 1.082, 22.171], [8.274, 2.83, 23.265], [3.132, 8.081, 23.102], [6.965, 6.335, 21.545], [5.422, 10.104, 10.316], [3.883, 7.505, 15.125], [1.803, 9.826, 23.144], [3.978, 8.128, 21.2], [6.966, 2.832, 21.546], [4.848, 2.352, 18.207], [8.272, 6.325, 23.26], [9.857, 2.703, 18.834], [2.994, 7.892, 19.402], [0.912, 0.711, 19.503], [8.453, 8.121, 17.151], [9.49, 4.581, 22.905], [9.128, 8.544, 14.189], [6.226, 5.546, 18.429], [3.128, 1.078, 23.091], [0.051, 2.823, 22.202], [0.611, 4.569, 20.06], [6.966, 9.832, 21.548], [8.519, 4.67, 21.175], [2.669, 6.288, 21.28], [8.271, 9.826, 23.271], [0.05, 6.328, 22.204], [0.05, 9.826, 22.213], [6.075, 8.082, 22.172], [0.763, 4.576, 23.978], [4.004, 4.539, 21.224], [4.055, 1.039, 21.238], [4.335, 5.753, 15.984], [9.172, 4.519, 19.186], [1.449, 2.639, 19.417], [7.881, 4.916, 17.572], [9.488, 8.081, 22.914], [8.869, 8.211, 19.09], [3.13, 4.582, 23.09], [2.505, 9.728, 14.613], [2.62, 9.794, 21.222], [7.756, 6.492, 19.538], [0.635, 9.045, 17.095], [5.518, 6.862, 17.214], [2.148, 8.236, 16.013], [5.05, 9.816, 20.631], [0.762, 1.081, 23.987], [8.293, 1.298, 19.041], [1.786, 2.833, 17.346], [0.125, 5.557, 17.879], [0.026, 0.675, 14.92], [1.802, 2.828, 23.138], [0.761, 8.075, 23.985], [7.665, 9.768, 19.578], [1.694, 9.49, 18.939], [3.063, 4.52, 19.355], [3.008, 9.662, 17.313], [2.558, 2.786, 21.274], [0.705, 8.932, 12.616], [5.845, 9.69, 17.008], [2.62, 4.477, 14.931], [3.376, 1.429, 19.25], [7.213, 2.88, 10.566], [0.947, 0.43, 10.721], [7.793, 9.183, 11.3], [7.814, 10.162, 13.195], [9.436, 2.604, 13.96], [6.412, 1.193, 18.331], [2.52, 1.02, 16.017], [1.321, 0.581, 13.049], [7.559, 10.293, 15.352], [1.36, 8.753, 10.633], [3.765, 8.499, 13.191], [9.606, 0.952, 12.304], [8.497, 6.029, 15.562], [2.864, 4.419, 12.33], [3.225, 10.191, 11.851]]}, "structure_after_r2SCAN": {"cell_angstrom": [10.5, 10.5, 29.0], "elements": "O O Si O Si Si Si O O O O Si O O O O O O O Si O Si O Si O Si Si O O Si O Si O O O O O Si O O Si O Si Si O O Si O O O O Si Si O O O Si O Si O O O O O O O O Si O Si Si O O O O O Hf O O Hf Hf Hf O O Hf O O O O O Hf O O Hf Hf Hf Hf O O O O O Hf O Hf O O O Hf O O O O O O O Hf Hf Hf Hf Hf O Hf Hf O O O O O O Hf O O Hf O O O Hf O O Hf O O O O Sr O O O O O Lu Lu O Lu Lu O Lu Lu O Sr O O", "tags": "1010111001001001011010101001001001000011101110100000010011100111011000101121211111112112222112121211112112212112222211111121211111112111122111111111111111111111111", "positions_angstrom": [[3.501, 1.318, 9.819], [4.858, 1.587, 7.482], [4.89, 6.682, 9.349], [4.294, 5.002, 6.56], [8.677, 5.615, 12.059], [4.353, 0.561, 10.945], [10.434, 7.865, 13.375], [9.667, 4.363, 5.964], [8.791, 8.791, 8.108], [4.03, 5.575, 10.151], [9.619, 6.216, 7.628], [8.195, 3.984, 6.585], [9.879, 6.62, 12.497], [8.882, 0.385, 5.013], [7.023, 5.058, 6.229], [8.687, 5.106, 10.509], [2.601, 3.229, 5.748], [0.832, 7.324, 14.634], [9.845, 2.758, 10.206], [2.325, 1.642, 5.849], [2.889, 2.049, 13.91], [7.65, 1.052, 5.859], [5.988, 5.486, 14.666], [9.894, 7.629, 8.364], [5.74, 9.14, 12.66], [5.708, 5.776, 6.817], [1.197, 8.036, 6.088], [9.204, 0.449, 17.496], [0.794, 8.129, 7.686], [0.125, 5.529, 6.534], [7.244, 6.366, 12.45], [8.999, 10.402, 8.113], [2.305, 1.253, 7.452], [4.6, 6.289, 12.673], [0.942, 1.291, 5.106], [7.701, 0.554, 7.411], [5.988, 5.991, 8.404], [3.509, 1.893, 8.359], [5.639, 7.582, 10.428], [5.847, 4.052, 12.41], [3.407, 5.804, 11.623], [0.524, 9.231, 5.236], [6.241, 8.94, 11.076], [6.002, 5.506, 13.051], [8.646, 4.409, 13.096], [8.339, 3.732, 8.182], [2.311, 3.518, 13.476], [3.242, 3.494, 8.368], [4.696, 9.592, 6.925], [5.389, 7.23, 6.155], [7.774, 2.646, 5.806], [4.857, 0.524, 6.224], [4.173, 8.086, 6.833], [5.165, 1.673, 11.768], [3.883, 7.493, 8.326], [3.593, 0.827, 5.24], [8.511, 3.629, 9.814], [7.38, 1.907, 13.067], [6.469, 2.625, 11.953], [1.544, 5.079, 7.194], [6.196, 0.616, 5.325], [0.83, 3.014, 13.051], [2.6, 7.219, 11.592], [10.327, 7.621, 9.897], [0.556, 6.672, 5.467], [9.078, 0.416, 9.606], [10.043, 4.106, 15.419], [10.387, 0.167, 5.593], [2.803, 8.039, 5.972], [2.924, 4.26, 6.963], [10.013, 1.19, 10.656], [10.269, 0.291, 7.203], [7.382, 3.375, 19.367], [8.426, 1.311, 20.948], [6.085, 4.707, 21.984], [4.406, 1.547, 16.4], [1.81, 6.453, 22.961], [5.23, 6.274, 20.152], [5.051, 2.941, 20.416], [1.774, 6.22, 19.083], [1.131, 4.622, 16.297], [9.393, 9.88, 15.898], [2.497, 6.336, 16.91], [8.465, 8.219, 21.052], [9.495, 1.204, 22.739], [5.007, 4.374, 17.256], [0.366, 8.082, 19.326], [6.083, 1.206, 21.991], [8.281, 2.954, 23.085], [3.14, 8.205, 22.922], [6.973, 6.459, 21.366], [5.41, 10.075, 10.227], [3.922, 7.604, 15.029], [1.81, 9.95, 22.964], [3.995, 8.243, 21.031], [6.973, 2.956, 21.366], [4.836, 2.458, 18.023], [8.279, 6.449, 23.081], [9.858, 2.818, 18.705], [3.009, 8.003, 19.238], [0.907, 0.819, 19.351], [8.471, 8.238, 17.002], [9.497, 4.705, 22.726], [9.173, 8.634, 14.061], [6.244, 5.643, 18.271], [3.136, 1.203, 22.912], [0.058, 2.947, 22.022], [0.619, 4.691, 19.903], [6.973, 9.957, 21.369], [8.522, 4.789, 21.001], [2.682, 6.409, 21.114], [8.278, 9.951, 23.092], [0.058, 6.452, 22.025], [0.057, 9.95, 22.034], [6.082, 8.206, 21.993], [0.77, 4.7, 23.798], [4.009, 4.654, 21.047], [4.061, 1.158, 21.062], [4.339, 5.829, 15.856], [9.187, 4.638, 19.015], [1.44, 2.748, 19.255], [7.898, 5.036, 17.405], [9.495, 8.205, 22.734], [8.881, 8.318, 18.933], [3.138, 4.706, 22.91], [2.503, 9.777, 14.489], [2.627, 9.913, 21.043], [7.774, 6.608, 19.371], [0.648, 9.145, 16.958], [5.542, 6.95, 17.054], [2.164, 8.317, 15.896], [5.062, 9.937, 20.453], [0.77, 1.205, 23.808], [8.284, 1.422, 18.859], [1.764, 2.945, 17.19], [0.137, 5.68, 17.725], [0.1, 0.771, 14.844], [1.809, 2.952, 22.959], [0.769, 8.199, 23.806], [7.698, 9.896, 19.407], [1.72, 9.606, 18.808], [3.076, 4.636, 19.183], [3.012, 9.773, 17.171], [2.568, 2.904, 21.102], [0.753, 8.944, 12.492], [5.83, 9.817, 16.8], [2.616, 4.539, 14.792], [3.376, 1.538, 19.084], [7.232, 2.884, 10.519], [0.966, 0.479, 10.631], [7.79, 9.16, 11.195], [7.827, 10.214, 13.064], [9.424, 2.646, 13.907], [6.406, 1.31, 18.136], [2.462, 1.094, 15.898], [1.341, 0.606, 12.939], [7.6, 10.394, 15.199], [1.394, 8.781, 10.5], [3.759, 8.505, 13.08], [9.624, 0.967, 12.238], [8.483, 6.144, 15.398], [2.816, 4.426, 12.2], [3.242, 10.199, 11.781]]}, "run_times": ["melt and quench of 2 cells with the learned potential PET-MAD, 64 runs (163 atoms): 2,035 to 5,457 s each on 4 vCPUs (AMD EPYC, Intel Xeon).", "r²SCAN relaxation, 127 runs (163 atoms): 138 to 1,285 s each on 16 vCPUs (AMD EPYC, Intel Xeon).", "HSE06 single point, 4 runs (163 atoms): 678 to 1,212 s each on 16 vCPUs (Intel Xeon)."]}